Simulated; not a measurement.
{"formula": "CrI3", "space_group": "C2/m", "property": "lattice thermal conductivity", "of": {"temperature_K": 600}, "method": {"name": "the phonons' Boltzmann equation with three-phonon, four-phonon and isotope scattering but none by spins, and wave-like tunnelling between branches, on forces from r²SCAN+U+rVV10", "program": "The DFT code, phono3py 4.13 and FourPhonon 1.3, with our own scripts for the force constants", "known_error": "In our test of r²SCAN+rVV10 near 300 K on 14 crystals of layers or chains, and none of molecules, it was typically a factor of 1.4 from the measured value, and mostly too high. None of those was a metal or a magnet, or held hydrogen."}, "notes": ["The conductivity is a mean over directions, for the perfect lattice as it is at 0 K, whether or not that survives to this temperature.", "The force constants were fitted to the forces in 178 randomly displaced supercells, with Born charges found by perturbation theory with PBEsol+U, on the crystal as relaxed in that, with a U of 2.8 eV on Cr.", "Across weak bonds the value is the least sure: in three layered crystals, other random supercells moved it by 11 to 24%, and the ratio of the best direction to the worst by up to 37%.", "The forces are those of the ferromagnetic state that was calculated, at 0 K. Heat that the spins carry is left out, and so is their scattering of phonons. That scattering would lower the lattice's part, above all where the spins are disordered. In our test at 300 K, MnF₂, MnO and MnTe, and NiO and Fe₂O₃ with a U, came out at 0.7 to 1.4 times their measured conductivities, but Cr₂O₃ at 3.4 times.", "The strongest bonds set the cubic forces' share, which says little of a loosely held atom.", "The carriers' medians are weighted by the heat that each mode carries, and that of the free path needn't be the product of the other two. These medians follow whichever modes still carry the heat, so more scattering can raise them.", "The carriers' speed along a direction is only its part that way, and the figures that name no direction are of the mean.", "Branches are counted from the lowest at each wavevector.", "The phonons' mesh has 1,210 wavevectors, and a listed mode's share of the heat is that of all its equivalent wavevectors together. The modes nearest Γ also stand for the longer waves that the mesh misses, so their shares, and those of the lowest frequencies, depend on the mesh.", "Tunnelling between branches is in the conductivity, and is left out of the shares of the heat and of the medians.", "An element's sites are numbered in the order in which the structure lists them.", "The heat capacity and the diffusivity too are the vibrations' alone.", "Wavevectors q are in the reciprocal axes of the conventional cell.", "The values leave out spin–orbit coupling.", "The remaining notes are on the crystal's structure and ground state.", "In our tests on five chlorides and bromides, the gap in r²SCAN with a U was up to 1.5 eV too narrow.", "With spin–orbit coupling a gap in r²SCAN+U+rVV10 is usually too narrow, so it needn't be nearer the real one than the gap without.", "r²SCAN+U+rVV10 can choose the wrong magnetic order, or give one to a crystal that really has none."], "caution": "The crystal's structure or ground state is in some doubt; see the notes after the results.", "structure": {"cell": {"a": 6.915, "b": 11.972, "c": 7.027, "beta": 108.31}, "sites": [["Cr", "4g", 0, 0.1666, 0], ["I", "4i", 0.2229, 0, 0.2378], ["I", "8j", 0.2498, 0.1756, 0.7657]], "relaxed_in": "r²SCAN+U+rVV10 (U = 1 eV on Cr)", "starting_structure": "a calculated one from the Open Quantum Materials Database"}, "values": {"conductivity_W_per_m_K": 1.1, "conductivity_by_axis_W_per_m_K": {"a": 1.6, "b": 1.5, "c": 0.47}, "principal_conductivities_W_per_m_K": [0.35, 1.5, 1.6], "isotopically_pure_conductivity_W_per_m_K": 1.1, "conductivity_in_100_nm_grains_W_per_m_K": 0.94, "conductivity_by_axis_within_one_100_nm_grain_W_per_m_K": {"a": 1.3, "b": 1.3, "c": 0.37}, "frequency_below_which_heat_is_carried_in_100_nm_grains_cm-1": {"50%": 36, "90%": 85}, "percent_of_heat_by_the_lowest_three_branches_in_100_nm_grains": 68, "lattice_thermal_diffusivity_mm2_per_s": 0.95, "isochoric_heat_capacity_MJ_per_m3_K": 1.19, "heat_carriers": {"median_free_path_nm": 13, "median_speed_km_per_s": 1.5, "median_lifetime_ps": 7.9, "percent_of_heat_capacity_that_carries_half_the_heat": 2.5}, "heat_carriers_along_the_best_direction": {"median_speed_km_per_s": 1.2, "median_lifetime_ps": 7.5, "percent_of_heat_capacity_that_carries_half_the_heat": 1.8}, "heat_carriers_along_the_worst_direction": {"median_speed_km_per_s": 1.0, "median_lifetime_ps": 14, "percent_of_heat_capacity_that_carries_half_the_heat": 0.31}, "frequency_below_which_heat_is_carried_cm-1": {"50%": 32, "90%": 83}, "percent_of_heat_by_frequency_cm-1": {"0 to 10": 6, "10 to 20": 19, "20 to 30": 20, "30 to 40": 17, "40 to 50": 11, "50 to 60": 4, "60 to 70": 5, "70 to 80": 8, "80 to 90": 4, "90 to 100": 5, "over 100": 2}, "percent_of_heat_by_branch": {"1": 18, "2": 23, "3": 32, "4": 1, "5": 3, "6": 3, "7 to 24": 20}, "modes_that_carry_the_most_heat": [{"branch": 3, "at": "q = (0, 1/5, 0)", "equivalent_wavevectors": 2, "frequency_cm-1": 17, "speed_km_per_s": 3.0, "lifetime_ps": 30, "percent_of_heat": 1.4}, {"branch": 3, "at": "q = (1/11, 0, 0)", "equivalent_wavevectors": 2, "frequency_cm-1": 13, "speed_km_per_s": 2.9, "lifetime_ps": 40, "percent_of_heat": 1.4}, {"branch": 3, "at": "q = (1/11, 1/5, 0)", "equivalent_wavevectors": 4, "frequency_cm-1": 21, "speed_km_per_s": 2.8, "lifetime_ps": 21, "percent_of_heat": 1.4}, {"branch": 3, "at": "q = (0, 1/5, 1/11)", "equivalent_wavevectors": 4, "frequency_cm-1": 18, "speed_km_per_s": 2.8, "lifetime_ps": 22, "percent_of_heat": 1.4}, {"branch": 2, "at": "q = (1/11, 0, 0)", "equivalent_wavevectors": 2, "frequency_cm-1": 8, "speed_km_per_s": 1.8, "lifetime_ps": 100, "percent_of_heat": 1.3}, {"branch": 3, "at": "q = (0, 0, 1/11)", "equivalent_wavevectors": 2, "frequency_cm-1": 10, "speed_km_per_s": 2.1, "lifetime_ps": 64, "percent_of_heat": 1.1}, {"branch": 2, "at": "q = (0, 1/5, 0)", "equivalent_wavevectors": 2, "frequency_cm-1": 10, "speed_km_per_s": 1.8, "lifetime_ps": 67, "percent_of_heat": 1.1}, {"branch": 3, "at": "q = (1/11, 0, −1/11)", "equivalent_wavevectors": 2, "frequency_cm-1": 14, "speed_km_per_s": 2.8, "lifetime_ps": 34, "percent_of_heat": 1.1}], "heat_capacity_weighted_anharmonic_linewidth_percent_of_frequency": 2.6, "cubic_forces_at_classical_thermal_displacements_percent_of_harmonic": 25, "four_phonon_percent_of_heat_carrying_phonons_scattering": 14, "tunnelling_percent_of_conductivity": 7}, "ground_state": {"method": "r²SCAN+U+rVV10", "program": "dft", "energy_above_hull_meV_per_atom": 0, "magnetic_order": "ferromagnetic", "kind_of_order_is_decided_in_this_method": false}, "notes_on_the_results": {"notes": ["The direction of the lowest principal value lies 1° from the normal to a and b.", "The conductivity would be 18% higher without four-phonon scattering, and 4% lower in the relaxation-time approximation.", "Our own correction for the longest sound waves, which phono3py's mesh samples poorly, gives 7% of the conductivity.", "The grains' walls are taken to scatter every phonon. The conductivity in grains includes 0.08 W/(m K) of tunnelling, which was calculated again with the walls' scattering added to the modes' widths. The values by axis within one grain include tunnelling.", "Tunnelling isn't calculated again for the mean values without four-phonon scattering and with one isotope of each element, but is held at 0.08 W/(m K).", "By the fitted force constants, the lowest optical mode at Γ is 52 cm⁻¹, with 100% of its kinetic energy on I (98% on I2); and the lowest mode of the waves that double the cell, at q = (0, 0, 1/2), is 17 cm⁻¹, moving the atoms mostly along b, with 88% of its kinetic energy on I (59% on I2 and 29% on I1) and 12% on Cr. Under 40 cm⁻¹ the fit can be off by tens of cm⁻¹, and can hide a weak instability. A mode can be low because its atoms are heavy, so these shares needn't show which atom is held most loosely.", "A separate calculation of its harmonic spectrum, by frozen waves, found no imaginary mode at its own wavevectors.", "The remaining notes are on the crystal's structure and ground state.", "The magnetic order is undecided, since the lowest states are too close to rank with confidence.", "The gap depends on the order: in r²SCAN+U+rVV10 and on the same k-points, another state, with opposed spins and no net moment, has a gap that is 0.21 eV wider."]}, "run_times": {"this_property": ["Drawing of randomly displaced supercells: 2 s on 4 vCPUs (AMD EPYC).", "r²SCAN+U+rVV10 single point, 182 runs (spin-polarised): from 9 s (24 atoms, 2×2×2 k-mesh) to 55 s (40 atoms, 12 k-points) on 16 vCPUs, summing to 78 min.", "PBEsol+U single point, 2 runs (8 atoms, spin-polarised): 12 s (32 k-points) and 39 s (192 k-points) on 4 vCPUs (AMD EPYC).", "PBEsol+U relaxation, 2 runs (8 atoms, spin-polarised): 8 s (160 k-points, 2 steps) and 17 s (84 k-points, 6 steps) on 16 vCPUs (AMD EPYC).", "PBEsol+U single point with band energies (8 atoms, 160 k-points, bands at 151 k-points, spin-polarised): 20 s on 16 vCPUs (AMD EPYC).", "PBEsol+U single point with band energies, 2 runs (8 atoms, 160 k-points, spin-polarised): 31 s (bands at 17 k-points) and 35 s (bands at 27 k-points) on 4 vCPUs (AMD EPYC).", "PBEsol+U DFPT permittivity and Born charges with their ground state (8 atoms, 84 k-points, further k-points of its own for the field's response, spin-polarised): 85 s on 16 vCPUs (AMD EPYC).", "phono3py and FourPhonon, phonon Boltzmann transport with three-phonon scattering and randomly sampled four-phonon processes, after a fit of force constants to given forces (8 atoms, 1,210 three-phonon q-points): 6.4 min on 16 vCPUs (AMD EPYC).", "Together these used 23 vCPU-hours."]}}